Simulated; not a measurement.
{"formula": "Y2CoIrZn", "space_group": "Imm2", "property": "magnetic ground state among collinear orders", "method": {"name": "r²SCAN", "program": "dft", "known_error": "On metals of V to Ni other than oxides and halides in our tests, it told rightly whether a magnet has a net moment or is an antiferromagnet in 82 of 96, made strong magnets' net moments 14% too large on average, and gave moments to 13 of 22 that have no magnetic order. Its competing phases and elements may have used any of our builds. Put on one zero, their energies agreed within 0.13 meV per atom in nine of ten, but about one magnetic run in fifty ended in another state."}, "notes": ["The moments are spins alone, and a site's is that within a sphere whose radius is about 0.4 of its atom's shortest bond.", "The values with spin–orbit coupling rest on a further run, with no atom moved and the spins started along c. All the others leave it out.", "r²SCAN puts the magnetic metals Cr, Fe and Co too low in energy beside many of their compounds, so one that has been made can seem unstable, most of all where that element is among its competing phases.", "Plain r²SCAN's moments in the antiferromagnetic metals that we tested were about right where the measured ones are large, but 1 to 2 μB too high where those are about 2 μB or less. Plain r²SCAN also gives moments, small or large, to many metals that have no magnetic order."], "caution": "Some of these results are doubtful; see the notes after them.", "structure": {"cell": {"a": 4.198, "b": 8.29, "c": 5.554}, "sites": [["Y", "4d", 0, 0.2928, 0], ["Co", "2a", 0, 0, 0.2679], ["Ir", "2a", 0, 0, 0.7035], ["Zn", "2b", 0, 0.5, 0.5033]], "relaxed_in": "r²SCAN", "starting_structure": "a calculated one from the Open Quantum Materials Database"}, "values": {"magnetic_order": "antiferromagnetic", "kind_of_order_is_decided_in_this_method": true, "net_moment_μB_per_formula_unit": 0.0, "site_moments_μB": {"Y": [0.04, -0.04], "Co": [1.25, -1.25], "Ir": [0.13, -0.13]}, "with_spin_orbit": {"sizes_of_spin_moments_μB": {"Co": 1.24}}, "without_it_on_the_same_k_points": {"sizes_of_spin_moments_μB": {"Co": 1.25}}, "list_of_orders": [{"order": "the ground state's order (spins opposed in all of the Co–Co pairs at 4.22 Å, half at 5.40 Å and all at 5.52 Å)", "energy_meV_per_magnetic_atom": -14.0}, {"order": "spins opposed in none of the Co–Co pairs at 4.22 Å, all at 5.40 Å and none at 5.52 Å", "energy_meV_per_magnetic_atom": -12.4}, {"order": "parallel spins", "energy_meV_per_magnetic_atom": 0}, {"order": "spins opposed in all of the Co–Co pairs at 4.22 Å, half at 5.40 Å and none at 5.52 Å", "energy_meV_per_magnetic_atom": 24}]}, "ground_state": {"method": "r²SCAN", "program": "dft", "energy_above_hull_meV_per_atom": 43}, "notes_on_the_results": {"notes": ["By their coarse meshes of k-points, the list's energies can be several meV off.", "Spins are opposed in all of the Co–Co pairs at 4.20 Å and in half at 5.41 Å. The spins form alternating (101) layers, 3.3 Å apart.", "This is the lowest state found from six collinear starts. The list's distances and energies, per Co, are from rougher runs with fewer k-points, on the structure relaxed from parallel spins. With the two compared states relaxed and with the full k-points, this state lies 25 meV per Co below parallel spins. The list leaves out further states, from +33 up."]}}